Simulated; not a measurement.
{"formula": "FrAu2As", "space_group": "Cmcm", "property": "Mössbauer parameters", "of": {"nucleus": "197Au"}, "method": {"name": "r²SCAN+rVV10", "program": "dft", "known_error": "Those of linear gold(I) were 11 to 38% too small, and those of square-planar gold(III) up to 1.9 mm/s off, most of all where the measured one is near zero."}, "notes": ["Spin–orbit coupling is left out, which can move the gradients at and beside Au. In our tests it moved some heavy elements' by next to nothing, and Bi's in Bi₂Se₃ by over half.", "The line was fitted to shifts from −1.47 to +2.45 mm/s, so one outside that range may be further off.", "The remaining notes are on the crystal's structure and ground state.", "Nearly all the compounds of Fr from which the hull is built are copies of like elements' compounds, so a missing competing phase is likelier than usual."], "caution": "The crystal's structure or ground state is in some doubt; see the notes after the results.", "values": {"sites": {"Au1": {"isomer_shift_mm_per_s": null, "quadrupole_splitting_mm_per_s": -6.82, "Vzz_1e21_V_per_m2": -64.3, "asymmetry": 0.06, "Vzz_axis": "towards a neighbouring As"}, "Au2": {"isomer_shift_mm_per_s": null, "quadrupole_splitting_mm_per_s": -5.34, "Vzz_1e21_V_per_m2": -50.3, "asymmetry": 0.05, "Vzz_axis": "along a"}}}, "structure": {"cell": {"a": 4.738, "b": 14.802, "c": 7.498}, "sites": [["Fr", "4c", 0, 0.3618, 0.25], ["Au", "4a", 0, 0, 0], ["Au", "4c", 0, 0.6479, 0.25], ["As", "4c", 0, 0.1071, 0.25]], "relaxed_in": "r²SCAN+rVV10", "starting_structure": "a guess, made by putting other elements into another crystal's structure, with its cell estimated from like compounds, by learned potentials and a fit to DFT's volumes"}, "ground_state": {"method": "r²SCAN+rVV10", "program": "dft", "energy_above_hull_meV_per_atom": 19, "magnetic_order": "none"}, "notes_on_the_results": {"notes": ["The parameters are for atoms at rest. Velocities are for the γ ray of 77.3 keV. The splitting has the sign of eQVzz, for the ground level's tabulated quadrupole moment Q of +547 mb (Stone, IAEA, INDC(NDS)-0833, 2021). A site's number counts its element's sites in the structure's order.", "At Au1 the isomer shift comes out as +4.89 mm/s.", "At Au2 the isomer shift comes out as +4.15 mm/s.", "By Löwdin's projections in the DFT code, Au1's d orbitals hold 9.75 electrons, and dxy + dx²−y² − (dxz + dyz)/2 − dz² is +0.20, with z along the axis of Vzz; Au2's d orbitals hold 9.75 electrons, and dxy + dx²−y² − (dxz + dyz)/2 − dz² is +0.20, with z along the axis of Vzz. These counts move charge from anions to cations, so they compare only between sites with like neighbours, and to about 0.03 electron. A positive imbalance makes Vzz more positive, but uneven p orbitals, which aren't counted, often outweigh it.", "The isomer shift is against a source in Pt, from the density at the nucleus by a straight line that is fitted to the measured shifts of 12 sites. It misses those by nearly a fifth of their range, so the shift isn't given as a value.", "The remaining notes are on the crystal's structure and ground state.", "At its size, the gap in r²SCAN+rVV10 is typically 20 to 40% too narrow, by our tests, and can be under half the real one."]}, "run_times": {"this_property": ["r²SCAN+rVV10 single point with electric field gradients (8 atoms, 144 k-points): 13 s on 4 vCPUs (Intel Xeon).", "r²SCAN+rVV10 single point (8 atoms, 144 k-points): 81 s on 4 vCPUs (Intel Xeon).", "Together these used 6.3 vCPU-minutes."]}}